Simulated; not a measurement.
{"formula": "Tl3BiSc2S6", "space_group": "C2/m", "property": "refractive index and optical absorption", "method": {"name": "r²SCAN with spin–orbit coupling, by independent particles, with the shift that would give HSE06's gap without the coupling, and without excitons, local fields or phonons", "program": "dft", "known_error": "In our tests it missed 15 measured gaps of compounds of Tl, Pb or Bi by 0.4 eV on average, mostly too low, and eight refractive indices were 4% too high."}, "notes": ["Each transition is smeared by 0.1 eV, which limits how well an onset is placed.", "The remaining notes are on the crystal's structure and ground state.", "Without spin–orbit coupling, the gap in r²SCAN of a compound of Pb, Bi or Po can be far wider than the real one, as it is in PbTe and Bi₂Te₃.", "With spin–orbit coupling a gap in r²SCAN is usually too narrow, so it needn't be nearer the real one than the gap without."], "caution": "Some of these results are doubtful; see the notes after them.", "structure": {"cell": {"a": 6.778, "b": 11.721, "c": 7.775, "beta": 106.82}, "sites": [["Tl", "2a", 0, 0, 0], ["Tl", "4g", 0, 0.3376, 0], ["Bi", "2d", 0, 0.5, 0.5], ["Sc", "4h", 0, 0.1667, 0.5], ["S", "4i", 0.2092, 0, 0.6915], ["S", "8j", 0.2423, 0.3226, 0.6954]], "relaxed_in": "r²SCAN", "starting_structure": "a calculated one from the Alexandria database"}, "values": {"refractive_index_at_long_wavelengths": 3.09, "electronic_permittivity": 9.56, "refractive_index_at_589_nm": 3.84, "refractive_index_at_589_nm_by_polarisation": {"at 16° from c": 3.82, "at 33° from a": 3.84, "along b": 3.85}, "birefringence_at_long_wavelengths": 0.078, "birefringence_at_589_nm": 0.029, "abbe_number": null, "onset_of_direct_absorption_at_1_per_μm_eV": 1.86, "onset_above_band_gap_eV": 0.88, "onset_of_direct_absorption_at_10_per_μm_eV": 2.17, "direct_absorption_at_589_nm_per_μm": 8.9, "efficiency_of_an_ideal_solar_cell_0.5_μm_thick_by_direct_absorption_percent": 11.4}, "ground_state": {"method": "r²SCAN", "program": "dft", "energy_above_hull_meV_per_atom": 6, "magnetic_order": "none"}, "notes_on_the_results": {"notes": ["Every transition is moved up by 0.28 eV, which without the coupling would make the least direct gap 2.18 eV, as in HSE06. The coupling narrows r²SCAN's least direct gap by 0.45 eV, to 1.45 eV, which the shift makes 1.73 eV. It narrows r²SCAN's band gap by 0.27 eV, and the same change turns the 1.25 eV in HSE06 into 0.98 eV.", "The polarisations' onsets lie close together: their spread, from where one reaches 1 per μm to where all do, is 0.05 eV.", "Up to 9 eV, the mean ε₂, smoothed by 0.1 eV, has a peak of 14 at 3.8 eV.", "Light of 589 nm lies above the direct gap, so the index there is the real part of a complex one, which we haven't tested and which can change fast with the wavelength. The mean index rises by 0.0033 from 656 to 486 nm, for an Abbe number of 855.5, which doesn't count, since the crystal absorbs at or near those wavelengths.", "Sunlight (AM1.5G) offers 49.4 mA/cm² above the band gap of 0.98 eV, of which a film 500 nm thick on a mirror, with no reflection at its front, absorbs 18.7 by direct transitions. With only the radiative loss of a perfect absorber with that gap, a film's efficiency would be 11.4%. With so indirect a gap a real film also absorbs with a phonon's help, as silicon does, and could be far more efficient.", "Without the coupling, by the same functional and shift, absorption would reach 1 per μm at 2.20 eV, which is 0.95 eV above its band gap of 1.25 eV; the index at 589 nm would be 3.47; a film's efficiency would be 8.9%."]}, "run_times": {"this_property": ["r²SCAN single point (12 atoms, 32 k-points): 19 s on 4 vCPUs (Intel Xeon).", "r²SCAN single point (12 atoms, 180 k-points): 6 s on 16 vCPUs (AMD EPYC).", "HSE06 single point with band energies (12 atoms, 48 k-points, bands at 2 k-points): 27 s on 16 vCPUs (Intel Xeon).", "r²SCAN+SOC single point with band energies (12 atoms, 32 k-points, with a search for the band edges over many further k-points): 15 s on 16 vCPUs (Intel Xeon).", "r²SCAN+SOC single point with independent-particle optics (12 atoms, 180 k-points, 1,440-point k-mesh for the optics, 242 bands): 6.5 min on 16 vCPUs (AMD EPYC).", "r²SCAN single point with independent-particle optics (12 atoms, 180 k-points, 1,440-point k-mesh for the optics, 121 bands): 81 s on 16 vCPUs (Intel Xeon).", "r²SCAN single point with independent-particle optics (12 atoms, 63 k-points, 121 bands, k·p interpolation between the k-points): 2.8 min on 4 vCPUs (Intel Xeon).", "Together these used 2.5 vCPU-hours."]}}